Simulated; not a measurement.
{"formula": "Tl2CeBr6", "space_group": "R-3", "property": "Bader charges", "method": {"name": "r²SCAN+rVV10, with Bader's analysis of the density", "program": "our DFT code", "known_error": "In our tests on over 100 crystals, our DFT code's and VASP's mean charges of an element differed by 0.01 e in the median, and by about 0.3 e at most, in perchlorates, where our DFT code's match a calculation with all the electrons."}, "notes": ["A Bader charge is not an oxidation state: in a salt it's usually smaller, and in an alloy it also counts how the atoms share the space.", "Our own script averages the atoms' charges, and gives any maximum of the density on a bond between two like atoms of a non-metal or metalloid to those atoms.", "The values leave out spin–orbit coupling.", "The remaining notes are on the crystal's structure and ground state.", "r²SCAN leaves the 4f electron of trivalent Ce at the Fermi level, which can make an insulator a metal. A partly filled 4f shell has several states in r²SCAN, and a calculation can end in one that is up to 0.1 eV per atom above the lowest.", "Without spin–orbit coupling, the gap in r²SCAN+rVV10 of a halide of Tl or Pb is typically about 10% too narrow."], "caution": "The crystal's structure or ground state is in some doubt; see the notes after the results.", "structure": {"cell": {"a": 7.719, "c": 17.851}, "sites": [["Tl", "6c", 0, 0, 0.2734], ["Ce", "3a", 0, 0, 0], ["Br", "18f", 0.092, 0.3349, 0.086]], "relaxed_in": "r²SCAN+rVV10", "starting_structure": "a calculated one, made by putting other elements into a structure from the Materials Project or the Crystallography Open Database and relaxing it with the learned potential PET-OMat"}, "values": {"mean_charges_e": {"Tl": 0.73, "Ce": 2.03, "Br": -0.58}, "mean_basin_volumes_Å3": {"Tl": 33.0, "Ce": 18.5, "Br": 37.1}}, "ground_state": {"method": "r²SCAN+rVV10", "program": "our DFT code", "energy_above_hull_meV_per_atom": 18, "magnetic_order": "none"}, "notes_on_the_results": {"notes": ["The remaining notes are on the crystal's structure and ground state.", "The crystal's relaxation moved far from the starting structure.", "Another structure of this formula, one from Alexandria in space group P2_1/c, lies 10 meV per atom below the crystal.", "Its Ce comes out tetravalent, with no moment, which is doubtful in a compound without N, O, F or Cl: in our tests Ce was trivalent in all 30 such compounds that had a gap and a measured structure, though most of their formulas ask for that. So the real crystal, if it exists, may have moments on Ce, and then a narrower gap or none, whatever the method's usual error."]}, "run_times": {"this_property": ["Our DFT code, r²SCAN+rVV10 single point with Bader charges (9 atoms, 5×5×5 k-mesh): 99 s on 4 vCPUs (Intel Xeon)."]}}